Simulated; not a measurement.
{"formula": "NbV5Ga6", "space_group": "P2/m", "property": "magnetic ground state among collinear orders", "method": {"name": "r²SCAN", "program": "dft", "known_error": "On metals of V to Ni other than oxides and halides in our tests, it told rightly whether a magnet has a net moment or is an antiferromagnet in 82 of 96, made strong magnets' net moments 14% too large on average, and gave moments to 13 of 22 that have no magnetic order. Its competing phases and elements may have used any of our builds. Put on one zero, their energies agreed within 0.13 meV per atom in nine of ten, but about one magnetic run in fifty ended in another state."}, "notes": ["The moments are spins alone, and a site's is that within a sphere whose radius is about 0.4 of its atom's shortest bond.", "A label such as V1 counts that element's sites, in the structure's order.", "Plain r²SCAN's moments in the antiferromagnetic metals that we tested were about right where the measured ones are large, but 1 to 2 μB too high where those are about 2 μB or less. Plain r²SCAN also gives moments, small or large, to many metals that have no magnetic order.", "r²SCAN's large moments on V made several metals' volumes over 5% too large in our tests."], "caution": "Some of these results are doubtful; see the notes after them.", "structure": {"cell": {"a": 4.783, "b": 5.486, "c": 6.733, "beta": 90.54}, "sites": [["Nb", "1a", 0, 0, 0], ["V", "1b", 0, 0.5, 0], ["V", "2m", 0.3397, 0, 0.333], ["V", "2n", 0.3244, 0.5, 0.3296], ["Ga", "2j", 0.5, 0.2569, 0], ["Ga", "4o", 0.171, 0.2527, 0.662]], "relaxed_in": "r²SCAN", "starting_structure": "a calculated one from the Alexandria database"}, "values": {"magnetic_order": "antiferromagnetic", "kind_of_order_is_decided_in_this_method": true, "net_moment_μB_per_formula_unit": 0.0, "site_moments_μB": {"Nb": [0.61, -0.61], "V1": [1.46, -1.46], "V2": [1.71, -1.71], "V3": [1.75, -1.75]}, "list_of_orders": [{"order": "the ground state's order (spins opposed in all of the V1–V3 pairs at 2.70 Å and all of the V2–V2 pairs at 2.71 Å)", "energy_meV_per_magnetic_atom": -120}, {"order": "spins opposed in half of the V1–V3 pairs at 2.70 Å and all of the V2–V2 pairs at 2.71 Å (0.1 μB on Nb and 0.5 to 1.5 μB on V)", "energy_meV_per_magnetic_atom": -59}, {"order": "spins opposed in all of the V1–V3 pairs at 2.70 Å and none of the V2–V2 pairs at 2.71 Å (0.3 μB on Nb and 1.2 μB on V)", "energy_meV_per_magnetic_atom": -40}, {"order": "parallel spins on V1 (0.1 μB on Nb and 0.7 μB on only 1/5 of the V)", "energy_meV_per_magnetic_atom": 0}]}, "ground_state": {"method": "r²SCAN", "program": "dft", "energy_above_hull_meV_per_atom": 42}, "notes_on_the_results": {"notes": ["By their coarse meshes of k-points, the list's energies can be several meV off.", "Spins are opposed in all of the V1–V3 pairs at 2.70 Å and in all of the V2–V2 pairs at 2.71 Å.", "This is the lowest state found from 42 collinear starts. The list's distances and energies, per V, are from rougher runs with fewer k-points, on one structure close to the final one. With the two compared states relaxed and with the full k-points, this state lies 55 meV per V below the state that parallel spins led to. Some spins of a parallel start turned over by themselves, so there is no relaxed parallel state to compare with."]}}